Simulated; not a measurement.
{"formula": "SiO2", "space_group": "P4_2/mnm", "property": "effective masses", "method": {"name": "r²SCAN without spin–orbit coupling or phonons, as the bare bands' conductivity masses, averaged over each edge's carriers at 300 K", "program": "The DFT code and BoltzTraP2 26.3.1", "known_error": "In our tests against HSE06 with spin–orbit coupling, r²SCAN's mean masses were 8% off for the electrons of 12 semiconductors and 13% off for the holes of nine, which were mostly too light."}, "notes": ["A carrier's mass is the harmonic mean over directions.", "The distance to the next band is the least at one k-point, among the states within 0.1 eV of the edge.", "The remaining notes are on the crystal's structure and ground state.", "The measured crystal that matches it was made under high pressure, and may be only metastable at normal pressure.", "A real form can lie above another if it is made at high pressure or temperature. DFT can also misrank two forms, as r²SCAN puts rutile above anatase, and hcp Co above bcc.", "The gap in r²SCAN is typically 20 to 30% too narrow, by our tests."], "caution": "The crystal's structure or ground state is in some doubt; see the notes after the results.", "structure": {"cell": {"a": 4.185, "c": 2.669}, "sites": [["Si", "2a", 0, 0, 0], ["O", "4f", 0.3061, 0.3061, 0]], "relaxed_in": "r²SCAN", "starting_structure": "a measured one from the Crystallography Open Database"}, "values": {"electron_mass_mₑ": 0.45, "electron_masses_by_direction_mₑ": {"in the ab plane": 0.5, "along c": 0.39}, "electron_density_of_states_mass_mₑ": 0.45, "effective_density_of_conduction_states_at_300_K_per_cm3": 7.6e+18, "conduction_bottom_at": "Γ", "distance_to_the_next_conduction_band_eV": 1.11, "hole_mass_mₑ": 1.3, "hole_masses_by_direction_mₑ": {"in the ab plane": 1.1, "along c": 1.8}, "hole_density_of_states_mass_mₑ": 1.3, "effective_density_of_valence_states_at_300_K_per_cm3": 3.7e+19, "valence_top_at": "Γ", "distance_to_the_next_valence_band_eV": 0.8}, "measured": ["Measured on SiO2 (amorphous): electron mass 0.5 m_e (film, tunnelling effective mass, thermally grown thin oxide, Fowler-Nordheim tunnelling)."], "ground_state": {"method": "r²SCAN", "program": "dft", "energy_above_hull_meV_per_atom": 143, "magnetic_order": "none"}, "notes_on_the_results": {"notes": ["The remaining notes are on the crystal's structure and ground state.", "The crystal lies 143 meV per atom above another structure of this formula, a measured one (COD 9005017) in space group P3_221."]}, "run_times": {"this_property": ["r²SCAN single point with band energies, 6 runs (6 atoms, 180 k-points): from 4 s (bands at 29 k-points) to 7 s (bands at 320 k-points) on 4 vCPUs (AMD EPYC), summing to 34 s.", "BoltzTraP2, band interpolation and Boltzmann transport (6 atoms, 2 bands, 246 irreducible k-points): 23 s on 4 vCPUs (Intel Xeon).", "Together these used 3.8 vCPU-minutes."]}}